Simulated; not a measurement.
{"formula": "LuPt3", "space_group": "Pm-3m", "property": "Bader charges", "method": {"name": "r²SCAN, with Bader's analysis of the density", "program": "our DFT code", "known_error": "In our tests on over 100 crystals, our DFT code's and VASP's mean charges of an element differed by 0.01 e in the median, and by about 0.3 e at most, in perchlorates, where our DFT code's match a calculation with all the electrons."}, "notes": ["A Bader charge is not an oxidation state: in a salt it's usually smaller, and in an alloy it also counts how the atoms share the space.", "Our own script averages the atoms' charges, and gives any maximum of the density on a bond between two like atoms of a non-metal or metalloid to those atoms.", "Electrons between the atoms, as in an electride, count as an atom's unless the density has a maximum there.", "The values leave out spin–orbit coupling."], "structure": {"cell": {"a": 4.052}, "sites": [["Lu", "1a", 0, 0, 0], ["Pt", "3c", 0, 0.5, 0.5]], "relaxed_in": "r²SCAN", "starting_structure": "a measured one from the Crystallography Open Database"}, "values": {"mean_charges_e": {"Lu": 1.76, "Pt": -0.59}, "mean_basin_volumes_Å3": {"Lu": 11.8, "Pt": 18.2}}, "ground_state": {"method": "r²SCAN", "program": "our DFT code", "energy_above_hull_meV_per_atom": 0, "magnetic_order": "none"}, "run_times": {"this_property": ["Our DFT code, r²SCAN single point with Bader charges (4 atoms, 3,456 k-points): 14 s on 4 vCPUs (AMD EPYC)."]}}